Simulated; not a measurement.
{"film": "amorphous In–Sb oxide (In:Sb = 5:1)", "defect": "one added H", "method": "Plane-wave PAW DFT in our DFT code, at the one k-point (¼, ¼, ¼) and at the film's own fixed lattice. r²SCAN found the structures, with the middle of a smooth cutoff at 330 eV in the searches and then at 540 eV. HSE06, DD-PBE0 and HISS are single points at those structures, at 510 eV. DD-PBE0 has 1/ε∞ = 0.25 of exact exchange, by the film's calculated ε∞, and HISS is a double range-separated hybrid. An even number of electrons was relaxed without spin, and then tested for a lower magnetic state in r²SCAN, but in the hybrids only at saddles with a narrow gap. \"HSE06, relaxed\" is no single point, but has each structure converged again in HSE06. At each charge DFT relaxed starting structures about the site, and for a full shell that stayed there a learned potential proposed more. The lowest form at the site was taken, which needn't be the lowest in the cell. Where hops were searched, it then settled, step by step, into any lower minimum that it reaches with its electrons kept, either over less than 0.2 eV or, if that minimum is no hop away, by a way no higher than its lowest hop. Values are for the settled form unless they say otherwise. H was searched throughout one sphere, of radius 3.5 Å about an O, so its forms lie at different places. At +1 it's a hydroxyl. At −1 it was searched as H⁻ on metal, and separately as a hydroxyl beside two electrons that metals trap within 4.2 Å of the H, and a level takes the lower of those in each method unless it says otherwise. That second search mostly began by drawing two metals together as the O between them made way, or by making room for a lone pair on any Sn, Sb or Ge. It had no learned potential, hops or settling, so how fast its form arises is unknown, and charge 0 wasn't started from it. A formation energy has the Fermi level at the conduction edge, counts O from ½O₂ and H from ½H₂ at rest, and has Kumagai and Oba's correction for a charge's images. A level (q/q′) is the Fermi level at which those charges tie. Levels are counted from the same method's conduction edge in the perfect cell, with its atoms at rest, so a negative one is in the gap and a positive one in the band. A hop moves an O or H by over 1.5 Å to another site, or changes what an H is bonded to. It keeps any trapped electrons at every minimum and saddle on its way, and in r²SCAN has a barrier back of at least 0.15 eV. Its barrier is r²SCAN's highest saddle over the start, with no zero-point energy or correction for images. Where it has several, those within 0.1 eV of that one were tested too, and some lower ones, as where its prefactor is large. Its rate adds the waiting time over any of them that lengthens the wait by a quarter or more in some method. An untested one may still be the slowest. A rate is along that one way, and counts no time in any minimum but the start. A hop's end may fall further. A single hop may be undone, so these aren't the activation energies of diffusion. Rates are from harmonic transition-state theory with quantum modes and no thermal expansion, times Skodje and Truhlar's tunnelling factor for a parabolic barrier. A prefactor is one saddle's rate divided by exp(−barrier/kT), so it includes the zero-point energy, which the barrier leaves out. Every method's rate has r²SCAN's prefactor, in which any other mode within 15 cm⁻¹ of zero counts as 15. A site that has no such form, as one that traps nothing, has no value. A hop is a site's lowest of its sort in r²SCAN, even where the defect would sooner ionise. A site has no value where none of that sort was converged, and may have none where its search suggests a lower one, so those that have one needn't be typical. Nor has it one in a method in which the hop is shallow, with a filled level at its start or a counted saddle over the conduction edge or within 0.3 eV of it. Two sites of a cell that give the same values, as where they lead to one form, count once. Each quantity is over the sites that have it in all the methods shown, and a method that lacks over a fifth of its sites isn't shown. Sites are grouped by the metals about the vacant site, the hydroxyl's O or the hydride, and for a level about the O that was taken out.", "film's_making": "The film is modelled by 6 cubic and periodic cells of 160 atoms, with no surface and no hydrogen of their own. They're fully oxidised (In at +3, Sb at +5), so no cation dopes them, and they have no carriers. A learned potential cooled each from a melt, at 30 K/ps from 1,900 to 700 K, at no pressure. Its cations began mixed at random, and cells so small can't show whether they would separate. 4 more of this film's cells were dropped for an O–O bond. r²SCAN relaxed the cells to zero pressure, though a cube keeps a shear stress, mostly of 1 to 2 GPa, and aged them: it put a vacancy (neutral, and +2) or a proton at each O, or a hydride beside each metal atom, relaxed, undid that and relaxed again, and kept forms that were over 0.04 eV lower with no O–O or metal–metal bond. A wider search can still find lower ones. A sputtered or ALD film isn't made so, and its structure may differ.", "known_errors": {"levels": "A random sample of defects was repeated, across some tens of amorphous oxides of In or Sn with various other cations. At the same structures, 34 r²SCAN levels differed in VASP by 0.03 eV, and 70 formation energies by 0.05 (root mean squares; 2 and 4% of the gap). From each method's conduction edge, 136 levels lay on average 0.53 eV higher in r²SCAN than in the RPA with G₀W₀'s edge, and 0.38 higher in HSE06 (20 and 14% of G₀W₀'s gap). DD-PBE0's and HISS's differed from the RPA's by 2 and 4% of it (root mean squares), though their gaps are 19 and 23% wider. None of those was a one-electron level, or that of a hydroxyl's own search. At 16 sites in ten oxides with other cations than In, Ga and Zn, about 50% more starts were added to r²SCAN's search for a hydroxyl at −1. Fourteen kept their energy within 0.05 eV. One came out 0.09 eV higher, and one 0.74 lower, which lowers its level by about a third of r²SCAN's gap. The following tests are of the same methods in amorphous In–Ga–Zn oxides. At 34 sites r²SCAN's search was repeated with twice the effort and another seed. Of their 60 forms, 49 kept their energy within 0.05 eV. Seven came out lower, by up to 0.4 eV (about 30% of r²SCAN's gap), and four higher, by up to 0.75. Forms in five compositions were relaxed again in cells eight times as large, in r²SCAN at the lower cutoff and with no new search. Some bare vacancies then gave their electrons to the band, and fell by 0.4 to 1.5 eV (30% of r²SCAN's gap or more), so the small cell can hold forms that a film wouldn't. They were all three neutral ones whose filled level lay within 0.3 eV of the conduction edge, three of 13 from there to 0.7, and seven of nine at +1 within 0.6, but none of 13 deeper forms. With electrons kept at the defect, 39 levels moved by 0.05 eV (root mean square; 4% of that gap), and 81 formation energies by 0.06, but 20 others, in which more than five atoms move over 0.5 Å, by 0.18 (15%). Those tests were made before the hydroxyl was searched at −1. With about twice the starts its energy stayed within 0.05 eV at 17 of 24 sites, fell at six, by up to 0.3 eV (about 25% of r²SCAN's gap), and rose at one, by 0.4. A site then also starts from the whole cell's other minima, which lowered about one in eight, by a median of 0.3 eV and up to 1.2. Others may be missed by as much. In cells eight times as large, 20 forms with two electrons trapped beside one H were relaxed again too. Five of the nine whose filled level lay over r²SCAN's conduction edge or within 0.3 eV of it gave them to the band, but none of 11 deeper ones. With their electrons kept, their levels moved by 0.05 eV (root mean square; 3% of r²SCAN's gap). With the hydroxyl, 13 r²SCAN levels differed in VASP by 0.02 eV (2% of the gap), and 11 lay on average 0.57 eV over the RPA's, HSE06's 0.36 over, DD-PBE0's 0.04 under and HISS's 0.06 over (19, 12, 1 and 2% of G₀W₀'s gap). The correction for images puts its whole charge at the H, which by a model of two point charges lowers its level by about 0.02 eV.", "hops": "A random sample of defects was repeated, across some tens of amorphous oxides of In or Sn with various other cations. At the same structures, 55 r²SCAN barriers differed in VASP by 0.04 eV (root mean square; 5% of their mean). Against the RPA at the same structures, 227 barriers differed by 14% of their mean in r²SCAN, 8% in HSE06, 7% in DD-PBE0 and 18% in HISS (root mean squares). On average r²SCAN's were 7% lower, and HISS's 7% higher. The following tests are of the same methods in amorphous In–Ga–Zn oxides, and not in this film. At 34 sites r²SCAN's search was repeated with twice the effort and another seed. Of their 50 lowest barriers, 37 stayed within 0.05 eV. The rest moved by a median of 24%, and three several-fold, mostly as the defect began in another form. At the full cutoff and with opposite finite differences, 12 hops' r²SCAN prefactors moved by 0.08 of a decade (root mean square; 20%), but the harmonic approximation itself wasn't tested. Converged again in cells eight times as large, in r²SCAN at the lower cutoff, 61 barriers moved by 0.10 eV (root mean square; 12% of their mean), and most where the defect rearranges the film widely. Nine more had saddles whose filled level lay over r²SCAN's conduction edge or within 0.3 eV of it, and at least four of those ionised. Even with their electrons kept at the defect, the nine fell by 25% on average (17% in HSE06 at those structures), and two by over 75%. "}, "lab_check": {"levels": "Nothing that this method gives for defects in this film has been checked against measurements. Against six measured amorphous oxides with Sn or Mg, HSE06's gaps were on average 31% too narrow, and HISS's and DD-PBE0's 12 and 15% off (root mean squares). What follows is of the same method in oxides of In, Ga and Zn alone. We found no measured thermodynamic level or formation energy of this defect in an amorphous film, so those and their trends with composition are unchecked. r²SCAN and HSE06 make H a shallow donor in crystalline ZnO, In₂O₃ and β-Ga₂O₃, as H or muonium is observed to be, while DD-PBE0 and HISS put its (+1/−1) level 0.3 eV under β-Ga₂O₃'s conduction edge. In dense amorphous InGaZnO₄ each method makes the lowest H⁺ stabler than the lowest H⁻ up to the conduction edge, in all eight cells, and in HSE06 no neutral atom was stable at any of 58 sites, as measured carriers and muons imply. A hydroxyl beside two trapped electrons, which was searched after that check, is stabler than the cell's lowest H⁺ at the edge in one of them in DD-PBE0 and HISS, and in none in r²SCAN or HSE06. With no bar set, H⁻'s filled level there (at the 50 or so sites where it stood out from the valence band) was on average 27% shallower in HSE06 than a measured state that grows with H but may be OH's, and 3 to 6% deeper in HISS and DD-PBE0. Five of hydrogen's harmonic wavenumbers in crystalline ZnO and In₂O₃ were 5.3% from measured ones in r²SCAN (root mean square, with the stretches' anharmonicity taken out), which just misses our bar of 5%. HSE06's gap of amorphous InGaZnO₄ is 21% under measured ones, and DD-PBE0's and HISS's are 8 to 9% over.", "hops": "Nothing that this method gives for defects in this film has been checked against measurements. Against six measured amorphous oxides with Sn or Mg, HSE06's gaps were on average 31% too narrow, and HISS's and DD-PBE0's 12 and 15% off (root mean squares). What follows is of the same method in oxides of In, Ga and Zn alone. We found no measurement of single hops in a film, or of H⁻'s, so only H⁺'s long-range diffusion was tested. For H⁺ in crystalline In₂O₃, HSE06's diffusivity at 450 °C was 6 times the measured one, within our bar of 30 times, but its activation energy was 44% (0.21 eV) too high, which misses our bar of 25%. In amorphous InGaZnO₄, HSE06's diffusivity (a geometric mean of eight cells) was off from four measured ones by a factor of 12 (from the logarithms' root mean square), within the bar of 30, being about 12 times too low at 100 °C and 19 times too high at 400. Its activation energy was 54% (0.44 eV) over the slope through those four, which misses the bar of 25%, and the other methods' were 46 to 68% over. The search was widened after the first comparison, in which HSE06 had a factor of 14 and 61%. In crystalline ZnO, where we set no bar as measured slopes disagree, HSE06's diffusivity at 300 °C was about 85 times two measured ones, which traps may lower. Models of films' anneals and transistors' drift that were built on like calculations have missed their tests against measurements."}, "density_g/cm³": 6.74, "sites": "12 in 6 cells, each chosen at random, apart from its cell's others", "the level (+1/−1) from the conduction edge, in eV": {"sites": 12, "note": "At 6 of those 12 sites it rests on a form that is shallow in r²SCAN, with a filled level over the conduction edge or within 0.3 eV of it, and half or more of such forms ionised in a larger cell of an In–Ga–Zn oxide."}, "the level (+1/−1) from the conduction edge once each charge has made the most downhill of its lowest few hops, if any, in eV": {"sites": 12, "note": "At 6 of those 12 sites it rests on a form that is shallow in r²SCAN, with a filled level over the conduction edge or within 0.3 eV of it, and half or more of such forms ionised in a larger cell of an In–Ga–Zn oxide."}, "the formation energy at charge +1, in eV": {"sites": 12}, "the formation energy at charge −1, in eV": {"sites": 12, "note": "At 6 of those 12 sites it rests on a form that is shallow in r²SCAN, with a filled level over the conduction edge or within 0.3 eV of it, and half or more of such forms ionised in a larger cell of an In–Ga–Zn oxide."}, "the highest filled Kohn–Sham level with over 8% on H, where that is near or over the valence edge, at charge −1, from the conduction edge, in eV": {"sites": 10, "note": "It leaves out any site whose level is buried in the valence band in one of these methods, and so may be too shallow."}, "the trapped electrons' Kohn–Sham level, where it's the highest filled one, at charge −1, from the conduction edge, in eV": {"sites": 11, "note": "It leaves out any site whose level is buried in the valence band in one of these methods, and so may be too shallow. At 6 of those 11 sites it rests on a form that is shallow in r²SCAN, with a filled level over the conduction edge or within 0.3 eV of it, and half or more of such forms ionised in a larger cell of an In–Ga–Zn oxide."}, "the formation energy at charge −1 with H⁻ alone, in eV": {"sites": 12}, "the energy at charge −1 of the hydroxyl beside trapped electrons, over H⁻'s, in eV": {"sites": 12, "note": "At 6 of those 12 sites it rests on a form that is shallow in r²SCAN, with a filled level over the conduction edge or within 0.3 eV of it, and half or more of such forms ionised in a larger cell of an In–Ga–Zn oxide."}, "log10 of the rate per second of the lowest hop found at charge +1 (the proton moves to another O), at 100 °C": {"sites": 10}, "log10 of the rate per second of the lowest hop found at charge +1 (the proton moves to another O), at 250 °C": {"sites": 10}, "log10 of the rate per second of the lowest hop found at charge +1 (the proton moves to another O), at 400 °C": {"sites": 10}, "log10 of the rate per second of the lowest hop found at charge −1 (H moves among the metals), at 100 °C": {"sites": 7}, "log10 of the rate per second of the lowest hop found at charge −1 (H moves among the metals), at 250 °C": {"sites": 7}, "log10 of the rate per second of the lowest hop found at charge −1 (H moves among the metals), at 400 °C": {"sites": 7}, "log10 of the rate per second of the lowest hop found at charge −1 (from H on metal to a hydroxyl), at 100 °C": {"sites": 4}, "log10 of the rate per second of the lowest hop found at charge −1 (from H on metal to a hydroxyl), at 250 °C": {"sites": 4}, "log10 of the rate per second of the lowest hop found at charge −1 (from H on metal to a hydroxyl), at 400 °C": {"sites": 4}}